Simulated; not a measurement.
{"formula": "Zr7Sn", "space_group": "Fm-3m", "property": "relaxed structure and formation energy", "method": {"name": "r²SCAN", "program": "dft", "known_error": "On alloys and other crystals with few anions or none in our tests, it missed measured formation enthalpies by 0.05 eV per atom and volumes by 1.5% on average. Its competing phases and elements may have used any of our builds. Put on one zero, their energies agreed within 0.13 meV per atom in nine of ten, but about one magnetic run in fifty ended in another state."}, "notes": ["A learned potential took the relaxation's first steps, and DFT finished it. No distortion of lower symmetry was looked for, except any that an order of spins or orbitals brings, so the crystal may be unstable against one.", "The values with spin–orbit coupling rest on a further run, with no atom moved. All the others leave it out.", "The hull is built from a list of measured and predicted phases of these elements, in the same method. Most of those were relaxed by a learned potential and then loosely by DFT, which in a few left the potential's cell as it was.", "In our tests the cohesive energies of 22 transition metals missed by 0.4 eV per atom on average, and a compound carries its elements' errors in proportion.", "The states at the Fermi level are averaged over about 0.1 eV.", "A label such as Zr1 counts that element's sites, in the structure's order.", "The formation energy is relative to ω-Zr (lower in r²SCAN than its usual form) and grey Sn.", "Our list of phases has no other structure of this formula, so none was compared.", "r²SCAN puts grey tin, the reference for Sn, about 0.1 eV per atom too far below white tin, the metal (against the real difference in Mehl et al., arXiv:2010.07168). So a metal's formation energy can be about 0.1 eV too high for each Sn atom, as our fit to measured intermetallics also finds, with a wide scatter. That changes its energy above the hull only where elemental Sn is a competing phase.", "This is the lowest state found from seven collinear starts."], "values": {"formation_energy_eV_per_atom": -0.147, "energy_above_hull_meV_per_atom": 64, "cohesive_energy_eV_per_atom": 5.53, "band_gap_eV": 0.0, "states_at_fermi_level_per_eV_per_atom": 1.29, "unenhanced_sommerfeld_coefficient_mJ_per_K2_per_mol_of_atoms": 3.04, "density_g_per_cm3": 6.9, "volume_Å3_per_atom": 22.78, "magnetic_order": "none", "formation_energy_with_spin_orbit_eV_per_atom": -0.148, "band_gap_with_spin_orbit_eV": 0.0, "states_at_fermi_level_with_spin_orbit_per_eV_per_atom": 1.29, "dimensions_of_bonding": 3, "is_polar": false, "nearest_neighbours_Å": {"Zr–Sn": 3.18, "Zr–Zr": 3.18}, "neighbours": {"Zr1": "12 Zr at 3.18 Å [cuboctahedron]", "Zr2": "10 Zr at 3.18 Å and 2 Sn at 3.18 Å [cuboctahedron]", "Sn": "12 Zr at 3.18 Å [cuboctahedron]"}, "lowest_mixture_of_other_formulas": [{"formula": "Zr", "share_of_atoms": 0.667}, {"formula": "Zr5Sn3", "space_group": "P6_3/mcm", "share_of_atoms": 0.333, "formation_energy_eV_per_atom": -0.633, "structure_is_from": "the Materials Project"}], "energy_above_that_mixture_meV_per_atom": 64}, "structure": {"cell": {"a": 9}, "sites": [["Zr", "4a", 0, 0, 0], ["Zr", "24d", 0, 0.25, 0.25], ["Sn", "4b", 0.5, 0.5, 0.5]], "relaxed_in": "r²SCAN", "before_relaxation": {"source": "a calculated one from the Alexandria database", "space_group": "Fm-3m", "cell": {"a": 9.001}, "sites": [["Zr", "4a", 0, 0, 0], ["Zr", "24d", 0, 0.25, 0.25], ["Sn", "4b", 0.5, 0.5, 0.5]]}}, "notes_on_the_results": {"notes": ["The relaxed crystal is itself among the listed phases, one from Alexandria."]}, "run_times": {"relaxation_and_ground_state": ["The learned potential PET-MAD, first guess at the structure, which DFT may not use (8 atoms): 12 s on 4 vCPUs (AMD EPYC).", "r²SCAN single point, 16 runs: from 6 s (8 atoms, 6×6×6 k-mesh, light settings) to 30 s (16 atoms, 108 k-points, spin-polarised, light settings) on 4 vCPUs (AMD EPYC), summing to 3.7 min.", "r²SCAN single point (16 atoms, 108 k-points, spin-polarised, light settings): 12 s on 16 vCPUs (AMD EPYC).", "r²SCAN relaxation (8 atoms, 6×6×6 k-mesh, 4 steps): 9 s on 4 vCPUs (AMD EPYC).", "r²SCAN single point with band energies (8 atoms, 6×6×6 k-mesh, bands at 68 k-points): 10 s on 4 vCPUs (AMD EPYC).", "r²SCAN single point with density of states (8 atoms, 5×5×5 k-mesh, 10×10×10 k-mesh for the density of states): 8 s on 4 vCPUs (AMD EPYC).", "r²SCAN+SOC single point with density of states (8 atoms, 5×5×5 k-mesh, 10×10×10 k-mesh for the density of states): 13 s on 16 vCPUs (AMD EPYC).", "Together these used 24 vCPU-minutes."]}}